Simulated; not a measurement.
{"formula": "VWCr2", "space_group": "P4/mmm", "property": "Bader charges", "method": {"name": "r²SCAN, with Bader's analysis of the density", "program": "our DFT code", "known_error": "In our tests on over 100 crystals, our DFT code's and VASP's mean charges of an element differed by 0.01 e in the median, and by about 0.3 e at most, in perchlorates, where our DFT code's match a calculation with all the electrons."}, "notes": ["A Bader charge is not an oxidation state: in a salt it's usually smaller, and in an alloy it also counts how the atoms share the space.", "Our own script averages the atoms' charges, and gives any maximum of the density on a bond between two like atoms of a non-metal or metalloid to those atoms.", "Electrons between the atoms, as in an electride, count as an atom's unless the density has a maximum there.", "The values leave out spin–orbit coupling.", "The remaining notes are on the crystal's structure and ground state.", "r²SCAN puts the magnetic metals Cr, Fe and Co too low in energy beside many of their compounds, so one that has been made can seem unstable, most of all where that element is among its competing phases.", "r²SCAN can give a metal moments that are too large, or that the real one lacks, and can choose the wrong order."], "structure": {"cell": {"a": 4.209, "c": 2.982}, "sites": [["V", "1a", 0, 0, 0], ["W", "1c", 0.5, 0.5, 0], ["Cr", "2e", 0, 0.5, 0.5]], "relaxed_in": "r²SCAN", "starting_structure": "a calculated one from the Alexandria database"}, "values": {"mean_charges_e": {"V": 0.68, "W": -0.63, "Cr": -0.03}, "mean_basin_volumes_Å3": {"V": 10.8, "W": 17.8, "Cr": 12.1}}, "ground_state": {"method": "r²SCAN", "program": "our DFT code", "energy_above_hull_meV_per_atom": 100, "magnetic_order": "ferrimagnetic"}, "run_times": {"this_property": ["Our DFT code, r²SCAN single point with Bader charges (4 atoms, 3,872 k-points, spin-polarised): 79 s on 4 vCPUs (AMD EPYC)."]}}